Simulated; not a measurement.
{"material": "amorphous SiO₂/largely crystalline HfO₂ with an oxide layer of 50% Cs and 50% Nb", "family": "dipole layers between amorphous silica and largely crystalline hafnia", "design": {"dopant": "Cs", "codopant": "Nb", "share": 50}, "added_cations_1e14_per_cm2": {"Cs": 3.63, "Nb": 3.63}, "method": "Learned potentials made this structure. NEP89 quenched the two films, and PET-MAD relaxed them, and then, with every mass set to 25 u, melted the middle of the stack at 5000 K, held it at 3200 K for 4.5 ps, cooled it to 1400 K in 9 ps and then to 100 K, and relaxed it. r²SCAN at 500 eV (PAW, Γ point, dipole correction) then relaxed it for up to 12 steps, towards 0.12 eV/Å. Atoms tagged 0 stayed where the potentials put them, and those tagged 2 moved as one body. The undoped stacks' and crystalline oxides' values were calculated beforehand in the DFT code, with the same PAW files. A threshold shift is the vacuum step of a blank, which is the same stack with a layer of HfO₂, less this stack's.", "check_against_measurements": "This method missed its check: for six elements, differences between mean shifts were 0.32 V off, where 0.25 was allowed and predicting no change gives 0.44. That supports a large change's direction, and not its size. The other quantities are unchecked. No measured shift was compared for Cs. No measured shift was compared for Nb.", "limits": "There is no silicon channel, gate metal or fixed charge, and the layer was put at the interface by hand. The potentials have no explicit long-range electrostatics. PET-MAD's energies favour large dipoles more than r²SCAN's do, so it probably exaggerates differences between layers. The slab's free faces can set its gap. The melt's height is fixed by an assumed volume for each oxide, which the added thickness mostly repeats.", "note": "This is one small glass. Its step scatters from glass to glass by 0.6 to 1.2 V, depending on the layer, so only the mean of many is a prediction. A state's shares are as the DFT code divides it among the atoms, and another division would give other shares.", "zero_of_the_shifts": "The blank only adds HfO₂ to HfO₂, which should shift nothing, yet its vacuum step lies 0.26 ± 0.05 V from that of the stack with no layer, for an unknown cause. So the zero of these shifts is unsure by about that much, and those from the blank were mostly more negative than the measured ones.", "threshold_shift_of_all_cells_V": {"mean": -1.12, "standard_error": 0.103, "cells": 126, "mean_from_the_stack_with_no_layer": -0.86}, "r2SCAN": {"vacuum_step_hafnia_less_silica_eV": -0.003, "slab_gap_eV": 3.651, "highest_filled_state_shares": {"O": 0.9, "Si": 0.04, "Hf": 0.0, "Cs": 0.05, "Nb": 0.0}, "lowest_empty_state_shares": {"O": 0.32, "Si": 0.02, "Hf": 0.01, "Cs": 0.01, "Nb": 0.64}, "threshold_shift_V": -1.517, "largest_force_left_eV_per_angstrom": 0.071, "dopants": {"Cs": {"effective_coordination_number": 7.13, "oxygen_bond_angstrom": 3.178, "share_of_its_oxygens_on_Si": 0.52, "share_of_its_oxygens_on_Hf": 0.52}, "Nb": {"effective_coordination_number": 4.36, "oxygen_bond_angstrom": 1.899, "share_of_its_oxygens_on_Si": 0.24, "share_of_its_oxygens_on_Hf": 0.53}}, "Si_O_Si_bridges": 43, "oxygens_on_one_Si": 10, "O_O_bonds": 0}, "structure_from_the_learned_potentials": {"cell_angstrom": [10.5, 10.5, 30.0], "elements": "O Si O Si O O O Si O O Si Si O O Si Si O Si O Si O O O O O O Si O O Si Si O Si O O O O O O O O O Si O Si Si Si Si O O O O O O O O Si Si O O O O Si Si O O Si O O O O Si O O Hf O Hf O O O O O O O Hf Hf O Hf O O O O O O O O O O O Hf O Hf O O O Hf Hf O Hf O Hf O O O O Hf O O O O O Hf Hf Hf O Hf O Hf O O O O O Hf Hf O Hf Hf Hf O Hf O Hf O O Cs Nb O O Cs O O Cs Nb O Cs Nb O O O O Nb O O", "tags": "10011010111001110001011000111001110010000001100101111000100010110011111012112111111111122212211122222221211122212221212122211111222121122221112211111111111111111111", "positions_angstrom": [[6.622, 1.295, 13.58], [8.084, 5.656, 6.452], [2.458, 1.23, 7.648], [0.948, 1.551, 11.947], [3.964, 6.14, 9.777], [4.621, 7.228, 5.357], [2.547, 3.064, 9.678], [8.967, 0.831, 7.037], [6.216, 5.081, 10.381], [6.004, 7.709, 10.028], [3.107, 3.381, 11.164], [7.81, 8.662, 6.654], [7.625, 8.585, 8.287], [8.366, 6.538, 10.509], [3.003, 6.352, 11.048], [6.542, 9.09, 9.386], [8.011, 5.58, 8.081], [2.859, 3.557, 5.619], [8.404, 7.239, 6.125], [7.164, 7.366, 13.925], [5.014, 1.647, 7.095], [5.918, 6.798, 14.847], [10.275, 2.698, 11.896], [6.356, 9.006, 6.022], [0.539, 3.223, 7.817], [4.599, 8.04, 7.821], [6.131, 3.48, 10.661], [9.332, 4.166, 9.917], [6.501, 6.883, 12.427], [5.016, 5.669, 5.771], [3.93, 6.607, 8.247], [7.031, 9.921, 10.703], [1.216, 7.395, 9.03], [2.631, 4.87, 11.597], [9.648, 1.973, 6.088], [4.716, 5.544, 7.349], [0.97, 0.679, 10.541], [10.43, 6.488, 8.805], [6.643, 5.344, 5.687], [5.637, 10.237, 8.61], [2.336, 6.854, 8.005], [2.965, 3.714, 7.231], [6.07, 1.26, 8.242], [7.482, 3.281, 11.58], [6.768, 6.538, 10.864], [10.417, 3.417, 6.298], [4.815, 8.59, 6.291], [8.466, 0.01, 11.145], [9.85, 0.458, 8.331], [9.541, 9.477, 10.471], [8.672, 1.448, 10.38], [2.398, 2.283, 12.096], [1.679, 7.139, 10.568], [3.967, 4.629, 5.024], [7.546, 1.38, 7.595], [0.984, 8.976, 8.896], [6.779, 0.6, 17.686], [3.644, 0.997, 6.506], [3.87, 9.921, 6.076], [9.304, 4.615, 6.067], [4.701, 3.235, 11.401], [1.226, 3.705, 5.316], [9.079, 5.681, 9.315], [8.96, 2.942, 10.948], [8.76, 9.914, 6.249], [3.258, 1.998, 5.26], [0.126, 10.197, 9.514], [3.676, 7.196, 12.216], [6.066, 2.422, 9.414], [8.513, 6.62, 14.161], [0.999, 0.641, 13.297], [2.073, 2.758, 8.183], [1.399, 2.489, 21.341], [3.138, 9.107, 23.154], [10.196, 1.482, 20.698], [1.734, 0.619, 16.512], [1.386, 7.993, 23.439], [3.986, 2.31, 16.284], [1.351, 7.697, 21.178], [0.613, 0.136, 19.672], [6.097, 10.03, 20.279], [8.365, 5.299, 21.276], [8.516, 0.238, 20.856], [1.349, 8.233, 17.472], [6.632, 1.387, 20.786], [3.13, 3.306, 20.633], [4.894, 7.687, 21.241], [10.137, 0.08, 24.542], [8.385, 4.177, 24.968], [4.884, 4.177, 24.976], [5.186, 0.144, 17.789], [8.388, 1.372, 24.917], [1.389, 9.431, 24.966], [4.668, 5.086, 20.728], [6.616, 7.553, 19.334], [1.364, 2.976, 15.22], [10.136, 9.107, 23.153], [8.385, 9.429, 24.968], [4.886, 6.62, 24.919], [3.138, 5.327, 24.544], [10.133, 1.33, 22.958], [3.138, 0.076, 24.545], [1.383, 6.621, 24.911], [7.715, 9.814, 18.018], [1.382, 1.373, 24.915], [1.375, 8.878, 19.346], [9.96, 6.657, 20.842], [3.15, 7.437, 19.181], [6.637, 0.078, 24.544], [3.139, 3.857, 23.153], [8.385, 2.742, 23.442], [8.291, 2.704, 21.266], [6.632, 3.858, 23.155], [3.138, 1.33, 22.962], [4.887, 9.428, 24.972], [4.867, 8.793, 19.094], [6.631, 6.581, 22.962], [2.939, 7.301, 14.993], [6.634, 9.109, 23.152], [9.912, 9.894, 15.284], [10.136, 6.58, 22.958], [8.385, 7.993, 23.442], [6.635, 5.326, 24.546], [2.935, 7.181, 17.007], [4.944, 2.448, 21.268], [6.446, 6.155, 20.782], [3.149, 9.988, 19.176], [3.184, 6.458, 20.911], [1.389, 4.179, 24.968], [3.138, 6.58, 22.961], [4.89, 1.371, 24.921], [7.111, 0.958, 16.159], [8.388, 6.618, 24.912], [3.276, 0.968, 17.752], [4.249, 6.39, 13.939], [10.137, 3.855, 23.153], [4.886, 7.99, 23.443], [1.388, 2.742, 23.441], [10.137, 5.327, 24.541], [3.018, 2.519, 18.875], [8.015, 9.112, 19.852], [8.295, 7.752, 21.383], [4.885, 2.74, 23.445], [6.635, 1.332, 22.96], [2.787, 5.148, 16.939], [4.142, 10.419, 13.537], [2.927, 3.71, 15.729], [4.614, 8.121, 17.242], [9.888, 5.41, 19.279], [0.231, 7.998, 13.09], [9.278, 1.837, 14.874], [6.942, 1.787, 18.806], [7.232, 3.933, 15.432], [8.615, 4.086, 19.752], [8.83, 0.072, 12.682], [9.078, 7.269, 16.846], [0.37, 0.905, 15.134], [2.002, 4.954, 20.558], [3.874, 4.484, 14.275], [9.746, 2.661, 19.162], [7.147, 9.003, 14.163], [7.833, 0.365, 14.414], [9.876, 8.195, 19.496], [7.006, 4.746, 19.164]]}, "structure_after_r2SCAN": {"cell_angstrom": [10.5, 10.5, 30.0], "elements": "O Si O Si O O O Si O O Si Si O O Si Si O Si O Si O O O O O O Si O O Si Si O Si O O O O O O O O O Si O Si Si Si Si O O O O O O O O Si Si O O O O Si Si O O Si O O O O Si O O Hf O Hf O O O O O O O Hf Hf O Hf O O O O O O O O O O O Hf O Hf O O O Hf Hf O Hf O Hf O O O O Hf O O O O O Hf Hf Hf O Hf O Hf O O O O O Hf Hf O Hf Hf Hf O Hf O Hf O O Cs Nb O O Cs O O Cs Nb O Cs Nb O O O O Nb O O", "tags": "10011010111001110001011000111001110010000001100101111000100010110011111012112111111111122212211122222221211122212221212122211111222121122221112211111111111111111111", "positions_angstrom": [[6.27, 0.919, 13.726], [8.084, 5.656, 6.452], [2.458, 1.23, 7.648], [0.896, 1.495, 11.964], [3.934, 6.149, 9.797], [4.621, 7.228, 5.357], [2.528, 3.102, 9.689], [8.967, 0.831, 7.037], [6.21, 5.016, 10.237], [5.986, 7.657, 9.948], [3.082, 3.326, 11.202], [7.81, 8.662, 6.654], [7.625, 8.585, 8.287], [8.348, 6.506, 10.49], [2.985, 6.351, 11.081], [6.519, 9.066, 9.369], [8.011, 5.58, 8.081], [2.859, 3.557, 5.619], [8.404, 7.239, 6.125], [6.773, 7.004, 13.898], [5.014, 1.647, 7.095], [5.382, 6.472, 14.632], [10.235, 2.673, 11.925], [6.356, 9.006, 6.022], [0.539, 3.223, 7.817], [4.599, 8.04, 7.821], [6.108, 3.451, 10.646], [9.315, 4.136, 9.924], [6.41, 6.744, 12.302], [5.016, 5.669, 5.771], [3.93, 6.607, 8.247], [7.005, 9.86, 10.682], [1.215, 7.394, 9.037], [2.685, 4.848, 11.711], [9.648, 1.973, 6.088], [4.716, 5.544, 7.349], [0.952, 0.717, 10.5], [10.43, 6.488, 8.805], [6.643, 5.344, 5.687], [5.637, 10.237, 8.61], [2.336, 6.854, 8.005], [2.965, 3.714, 7.231], [6.07, 1.26, 8.242], [7.443, 3.267, 11.589], [6.73, 6.467, 10.774], [10.417, 3.417, 6.298], [4.815, 8.59, 6.291], [8.401, -0.038, 11.203], [9.85, 0.458, 8.331], [9.543, 9.489, 10.531], [8.634, 1.406, 10.44], [2.339, 2.243, 12.12], [1.647, 7.092, 10.577], [3.967, 4.629, 5.024], [7.546, 1.38, 7.595], [0.984, 8.976, 8.896], [6.174, -0.096, 17.791], [3.644, 0.997, 6.506], [3.87, 9.921, 6.076], [9.304, 4.615, 6.067], [4.683, 3.226, 11.402], [1.226, 3.705, 5.316], [9.084, 5.657, 9.312], [8.929, 2.913, 10.97], [8.76, 9.914, 6.249], [3.258, 1.998, 5.26], [0.106, 10.193, 9.533], [3.549, 7.123, 12.347], [6.045, 2.388, 9.418], [8.029, 6.152, 14.275], [0.801, 0.49, 13.223], [2.073, 2.758, 8.183], [0.661, 1.717, 21.47], [2.387, 8.297, 23.286], [9.457, 0.71, 20.853], [1.257, 0.087, 16.473], [0.635, 7.183, 23.572], [3.514, 1.715, 16.436], [0.626, 6.933, 21.298], [-0.106, -0.642, 19.86], [5.356, 9.278, 20.368], [7.64, 4.49, 21.412], [7.767, -0.546, 21.002], [0.636, 7.526, 17.567], [5.894, 0.61, 20.933], [2.395, 2.561, 20.801], [4.158, 6.926, 21.358], [9.386, -0.73, 24.675], [7.634, 3.367, 25.101], [4.133, 3.367, 25.108], [4.575, -0.554, 17.798], [7.637, 0.561, 25.05], [0.638, 8.621, 25.099], [3.926, 4.328, 20.898], [5.891, 6.8, 19.451], [1.006, 2.511, 15.172], [9.385, 8.297, 23.286], [7.634, 8.619, 25.101], [4.135, 5.81, 25.051], [2.387, 4.517, 24.677], [9.382, 0.52, 23.09], [2.387, -0.734, 24.678], [0.632, 5.811, 25.044], [7.065, 9.093, 18.159], [0.631, 0.563, 25.047], [0.665, 8.129, 19.462], [9.238, 5.855, 20.955], [2.438, 6.713, 19.281], [5.886, -0.732, 24.677], [2.388, 3.047, 23.286], [7.634, 1.932, 23.575], [7.536, 1.923, 21.404], [5.881, 3.048, 23.287], [2.387, 0.52, 23.095], [4.136, 8.618, 25.104], [4.16, 8.038, 19.206], [5.88, 5.771, 23.095], [2.318, 6.65, 15.056], [5.883, 8.299, 23.285], [9.601, 9.478, 15.062], [9.385, 5.769, 23.091], [7.634, 7.182, 23.575], [5.884, 4.516, 24.679], [2.251, 6.505, 17.098], [4.202, 1.663, 21.404], [5.72, 5.39, 20.913], [2.445, 9.273, 19.163], [2.446, 5.709, 21.032], [0.638, 3.369, 25.101], [2.386, 5.77, 23.093], [4.139, 0.561, 25.053], [6.649, 0.307, 16.295], [7.637, 5.808, 25.045], [2.705, 0.325, 17.851], [3.674, 5.901, 13.954], [9.386, 3.045, 23.286], [4.135, 7.18, 23.576], [0.637, 1.931, 23.573], [9.386, 4.517, 24.674], [2.38, 1.809, 19.02], [7.306, 8.336, 19.99], [7.546, 6.941, 21.494], [4.134, 1.93, 23.578], [5.884, 0.522, 23.093], [2.276, 4.492, 17.087], [3.867, 9.808, 14.221], [2.563, 3.153, 15.812], [3.951, 7.386, 17.33], [9.095, 4.638, 19.382], [-0.222, 7.478, 13.087], [8.881, 1.42, 15.107], [6.263, 1.058, 18.956], [6.682, 3.462, 15.406], [7.837, 3.294, 19.88], [8.551, -0.043, 12.765], [8.364, 6.607, 16.976], [0.018, 0.525, 15.063], [1.252, 4.21, 20.698], [3.601, 3.966, 14.439], [9.017, 1.896, 19.324], [6.856, 8.622, 14.211], [7.496, -0.025, 14.532], [9.168, 7.419, 19.632], [6.218, 3.985, 19.323]]}, "run_times": ["melt and quench of 2 cells with the learned potential PET-MAD, 64 runs (164 atoms): 2,175 to 7,073 s each on 4 vCPUs (AMD EPYC, Intel Xeon).", "r²SCAN relaxation, 127 runs (164 atoms): 113 to 1,420 s each on 16 vCPUs (AMD EPYC, Intel Xeon).", "HSE06 single point, 4 runs (164 atoms): 481 to 994 s each on 16 vCPUs (AMD EPYC, Intel Xeon)."]}